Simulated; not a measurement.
{"formula": "Ba3Co(CN)3", "space_group": "P6_3/m", "property": "Seebeck coefficient against doping and temperature", "of": {"carriers": "holes"}, "method": {"name": "Boltzmann equation at a constant relaxation time, on HSE06's bands with spin–orbit coupling", "program": "The DFT code and BoltzTraP2 26.3.1", "known_error": "In our tests on 16 doped crystals with gaps under 1 eV in r²SCAN, it missed 66 measured coefficients by 20 μV/K in the median, and nine in ten by under 70. Our tests had bands that were fitted to HSE06's levels at fewer k-points."}, "notes": ["Each mass is that of one parabolic band with as many holes and the same conductivity or Seebeck coefficient. Those are of the holes alone, and count the undoped crystal's own among them.", "The values without an axis are for grains of all orientations side by side.", "While one sign of carrier conducts, the coefficient depends on how the relaxation time changes with energy, and not on its length. The second set of values has scattering in proportion to the density of states, which in doped crystals missed measurements by more, nearly always falling short, and sometimes had the wrong sign.", "The highest power factor is sought among the dopings of 10¹⁷ to 10²¹ per cm³ that give the coefficient the carriers' own sign, and leave the Fermi level within 0.5 eV of the gap.", "Doping only moves the Fermi level in the static crystal's bands, which is crude at 10²¹ per cm³. Phonon drag and polarons are left out, and whether the crystal can be so doped or so heated isn't calculated."], "caution": "Some of these results are doubtful; see the notes after them.", "values": {"net_doping_per_cm3": [1e+18, 1e+19, 1e+20, 1e+21], "seebeck_coefficient_microvolt_per_K": {"300 K": [680, 481, 284, 93], "600 K": [733, 535, 336, 136], "900 K": [649, 557, 360, 157]}, "seebeck_coefficient_with_scattering_by_density_of_states_microvolt_per_K": {"300 K": [664, 466, 273, 99], "600 K": [737, 539, 341, 147], "900 K": [400, 564, 371, 171]}, "seebeck_coefficient_by_axis_microvolt_per_K": {"a": {"300 K": [671, 473, 275, 78], "600 K": [714, 516, 317, 112], "900 K": [511, 534, 338, 134]}, "c": {"300 K": [684, 486, 288, 101], "600 K": [741, 543, 344, 145], "900 K": [709, 566, 368, 165]}}, "conductivity_over_relaxation_time_1e18_per_ohm_m_s": {"300 K": [0.017, 0.17, 1.6, 15], "600 K": [0.015, 0.15, 1.5, 14], "900 K": [0.015, 0.14, 1.4, 13]}, "conductivity_over_relaxation_time_by_axis_1e18_per_ohm_m_s": {"a": {"300 K": [0.0086, 0.086, 0.85, 7.2], "600 K": [0.007, 0.069, 0.69, 5.9], "900 K": [0.007, 0.058, 0.57, 4.9]}, "c": {"300 K": [0.033, 0.33, 3.2, 31], "600 K": [0.031, 0.31, 3.1, 30], "900 K": [0.032, 0.3, 2.9, 29]}}, "undoped_seebeck_coefficient_microvolt_per_K": {"600 K": -244, "900 K": -152}, "undoped_seebeck_coefficient_with_scattering_by_density_of_states_microvolt_per_K": {"600 K": -855, "900 K": -516}, "undoped_seebeck_coefficient_by_axis_microvolt_per_K": {"a": {"600 K": -636, "900 K": -431}, "c": {"600 K": 278, "900 K": 148}}, "undoped_conductivity_over_relaxation_time_1e18_per_ohm_m_s": {"600 K": 0.0001, "900 K": 0.0075}, "undoped_conductivity_over_relaxation_time_by_axis_1e18_per_ohm_m_s": {"a": {"600 K": 8.8e-05, "900 K": 0.0059}, "c": {"600 K": 0.00013, "900 K": 0.011}}, "undoped_carriers_of_each_sign_per_cm3": {"600 K": 2500000000000000.0, "900 K": 2.1e+17}, "fermi_level_below_the_valence_band_top_eV": {"300 K": [-0.14, -0.09, -0.02, 0.07], "600 K": [-0.34, -0.22, -0.1, 0.06], "900 K": [-0.54, -0.36, -0.18, 0.03]}, "conductivity_mass_in_electron_masses": {"300 K": [1.7, 1.7, 1.7, 1.9], "600 K": [1.9, 1.9, 1.9, 2.0], "900 K": [2.1, 2.1, 2.1, 2.2]}, "seebeck_mass_in_electron_masses": {"300 K": [4.2, 4.2, 4.2, 3.3], "600 K": [3.2, 3.2, 3.1, 2.6], "900 K": [2.6, 2.6, 2.5, 2.2]}, "highest_power_factor_over_relaxation_time_1e10_W_per_m_K2_s": {"300 K": 18, "600 K": 28, "900 K": 33}, "doping_at_that_power_factor_per_cm3": {"300 K": 4e+20, "600 K": 6e+20, "900 K": 7e+20}, "seebeck_coefficient_at_that_power_factor_microvolt_per_K": {"300 K": 171, "600 K": 183, "900 K": 188}, "gap_of_these_bands_eV": 1.18}, "structure": {"cell": {"a": 9.069, "c": 5.775}, "sites": [["Ba", "6h", 0.3775, 0.0691, 0.25], ["Co", "2c", "1/3", "2/3", 0.25], ["C", "6h", 0.156, 0.6941, 0.25], ["N", "6h", 0.0317, 0.7155, 0.25]], "relaxed_in": "r²SCAN", "starting_structure": "a calculated one from the Materials Project"}, "ground_state": {"method": "r²SCAN", "program": "dft", "energy_above_hull_meV_per_atom": 0, "magnetic_order": "none"}, "notes_on_the_results": {"notes": ["HSE06's levels were calculated at every k-point. A rough fit to them, from r²SCAN's bands, served only to choose the first of those k-points.", "The bands have a gap of 1.18 eV, against a gap of 0.79 eV in r²SCAN with spin–orbit coupling.", "Within 0.3 eV of their top, the valence bands have maxima at H (2 valleys, shared by 2 bands). Valleys with a barrier of under 15 meV between them count as one. Where two bands cross, the interpolation can make the crossing look like a valley.", "The sums count the calculated bands' states within 1.2 eV of the band edges, with BoltzTraP2's limit on the Fermi function's argument (fd._FD_XMAX) set to 60. For the second set, our script finds the mean squared velocity at each energy in bins of 0.005 meV, on up to eight randomly shifted k-meshes.", "BoltzTraP2 interpolated the bands from 125 k-points that symmetry leaves distinct, and misses further points near the edges by about 2 meV. As a check, the sums were repeated with those further points in the interpolation, with other random shifts. That changes the given tables of Seebeck coefficients and conductivities by 2% or less, with a coefficient's size taken as at least 86 μV/K and at most 500.", "The undoped crystal's own electrons and holes change the coefficient by 10 μV/K or more up to 10¹⁸ per cm³ at 900 K, and the second set's often at heavier doping and lower temperature too. Those values hang on the gap, and on giving electrons and holes the same relaxation time.", "The undoped values hang on the gap, and the coefficient above all on the assumption that electrons and holes have the same relaxation time. At 600 K they hold only for a perfect crystal, since a real one's defects can outnumber so few carriers. At 300 K so few carriers cross the gap that they aren't given.", "The remaining notes are on the crystal's structure and ground state.", "At its size, the gap in r²SCAN is typically 20 to 40% too narrow, by our tests, and can be under half the real one."]}, "run_times": {"this_property": ["r²SCAN+SOC single point with band energies, 5 runs (20 atoms, 80 k-points): from 17 s (bands at 4 k-points) to 65 s (bands at 78 k-points) on 16 vCPUs, summing to 2.8 min.", "Gaussian-process model of a hybrid's correction to the bands, 4 runs: 1 to 2 s each on 4 vCPUs (Intel Xeon), summing to 5 s.", "HSE06+SOC single point with band energies, 4 runs (20 atoms, 12 k-points, light settings): from 1.7 min (bands at 9 k-points) to 2.1 min (bands at 12 k-points) on 32 vCPUs (AMD EPYC), summing to 7.8 min.", "HSE06+SOC single point with band energies, 3 runs (20 atoms, 12 k-points, light settings): from 3.8 min (bands at 11 k-points) to 9.5 min (bands at 77 k-points) on 32 vCPUs (Intel Xeon), summing to 22 min.", "BoltzTraP2, band interpolation and Boltzmann transport, 2 runs (20 atoms, 8 bands): 11 s (125 irreducible k-points) and 12 s (165 irreducible k-points) on 4 vCPUs (AMD EPYC).", "BoltzTraP2, band interpolation and search for valleys (20 atoms, 8 bands, 125 irreducible k-points): 4 s on 4 vCPUs (AMD EPYC).", "Together these used 16 vCPU-hours."]}}